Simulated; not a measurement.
{"formula": "V3Ni4Pt", "space_group": "I4/mmm", "property": "plasma frequency and Fermi velocity", "method": {"name": "r²SCAN", "program": "The DFT code and BoltzTraP2 26.3.1", "known_error": "In our tests on 28 metals, its plasma frequencies missed the measured ones by 13% in the median and were mostly too high, most of all in the magnets Fe and FeSn, at 1.7 and 2.6 times the measured."}, "notes": ["BoltzTraP2 interpolated the bands from 3344 irreducible k-points. The sums over the Fermi surface are at 300 K, without spin–orbit coupling. The plasma frequency is Drude's, unscreened. All electrons are taken to have one mean free path λ, which isn't calculated. Correlations that make electrons heavier are left out.", "These are the figures of the magnetic order that is given, and can change much with that order.", "The remaining notes are on the crystal's structure and ground state.", "r²SCAN can give a metal moments that are too large, or that the real one lacks, and can choose the wrong order."], "values": {"plasma_frequency_eV": 2.83, "rms_fermi_velocity_1e5_m_per_s": 2.0, "resistivity_times_mean_free_path_1e-16_ohm_m2": 14.2, "lowest_plasma_frequency_eV": 2.76, "highest_plasma_frequency_eV": 2.86, "resistivity_times_mean_free_path_along_best_axis_1e-16_ohm_m2": 13.6, "resistivity_times_mean_free_path_along_worst_axis_1e-16_ohm_m2": 15.6}, "structure": {"cell": {"a": 3.588, "c": 14.881}, "sites": [["V", "2a", 0, 0, 0], ["V", "4e", 0, 0, 0.2535], ["Ni", "8g", 0, 0.5, 0.1273], ["Pt", "2b", 0, 0, 0.5]], "relaxed_in": "r²SCAN", "starting_structure": "a calculated one from the Alexandria database"}, "ground_state": {"method": "r²SCAN", "program": "dft", "energy_above_hull_meV_per_atom": 101, "magnetic_order": "antiferromagnetic"}, "notes_on_the_results": {"notes": ["The plasma frequency is 2.86 eV in the ab plane and 2.76 along c, with a root mean square of 2.83. On their own k-mesh, these sums have 0.92 states per eV and atom at the Fermi level.", "The resistivity times λ is 13.6 × 10⁻¹⁶ Ω m² in the ab plane and 15.6 along c, with a harmonic mean of 14.2."]}, "run_times": {"this_property": ["r²SCAN single point with band energies, 22 runs (16 atoms, 512 k-points, spin-polarised): from 40 s (bands at 315 k-points) to 3.3 min (bands at 320 k-points) on 16 vCPUs, summing to 35 min.", "BoltzTraP2, band interpolation and Boltzmann transport, 4 runs (16 atoms, 26 bands): from 7 s (84 irreducible k-points) to 17 s (1,260 irreducible k-points) on 4 vCPUs, summing to 42 s.", "BoltzTraP2, band interpolation and Boltzmann transport (16 atoms, 26 bands, 3,344 irreducible k-points): 59 s on 32 vCPUs (AMD EPYC).", "Together these used 9.9 vCPU-hours."]}}